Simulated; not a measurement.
{"formula": "AgN3O4", "space_group": "Pbca", "property": "elastic stiffness", "method": {"name": "r²SCAN, from the stresses under strains of about 1% with the atoms relaxed, at 0 K", "program": "dft", "known_error": "In our tests of r²SCAN on semiconductors and insulators without moments, the bulk modulus was typically 6% from the measured one (167 crystals), and the shear modulus 4%, mostly too high (57)."}, "notes": ["The constants are the independent ones, in Voigt's notation, with x along a and y in the plane of a and b.", "The first three moduli are a polycrystal's, as Hill's means of Reuss's and Voigt's bounds, and they give the sound speeds and the Debye temperature. The hydrostatic bulk modulus is a single crystal's, in the limit of zero pressure. The minimum conductivity is Cahill's estimate of what vibrations alone would carry in the same solid fully disordered, at high temperature, and isn't the crystal's.", "An elastically stable crystal can still have unstable vibrations.", "The remaining notes are on the crystal's structure and ground state.", "r²SCAN puts Cu's and Ag's filled d levels too high, so such a compound's gap is typically 0.8 to 1.5 eV too narrow, and can close."], "caution": "Some of these results are doubtful; see the notes after them.", "values": {"bulk_modulus_GPa": 22.2, "shear_modulus_GPa": 7.0, "young_modulus_GPa": 19.0, "poisson_ratio": 0.36, "elastically_stable": true, "elastic_constants_GPa": {"C11": 22.7, "C12": 10.1, "C13": 19.2, "C22": 36.2, "C23": 36.4, "C33": 59.5, "C44": 10.1, "C55": 5.4, "C66": 5.6}, "density_g_per_cm3": 3.61, "hydrostatic_bulk_modulus_GPa": 16.7, "bulk_modulus_bounds_GPa": [16.7, 27.8], "shear_modulus_bounds_GPa": [6.3, 7.7], "universal_anisotropy_index": 1.8, "bulk_over_shear_modulus": 3.17, "young_moduli_along_x_y_z_GPa": [16.3, 13.8, 18.8], "linear_compressibilities_along_x_y_z_per_TPa": [44.3, 33.1, -17.8], "longitudinal_sound_speed_km_per_s": 2.96, "transverse_sound_speed_km_per_s": 1.39, "mean_sound_speed_km_per_s": 1.57, "debye_temperature_K": 202, "minimum_lattice_thermal_conductivity_W_per_m_K": 0.6}, "structure": {"cell": {"a": 5.796, "b": 9.844, "c": 13.798}, "sites": [["Ag", "8c", 0.0516, 0.1045, 0.1378], ["N", "8c", 0.0923, 0.6801, 0.8684], ["N", "8c", 0.0826, 0.578, 0.8028], ["N", "8c", 0.1605, 0.6443, 0.9605], ["O", "8c", 0.0772, 0.6176, 0.717], ["O", "8c", 0.068, 0.0435, 0.3243], ["O", "8c", 0.1269, 0.7339, 0.0205], ["O", "8c", 0.2365, 0.0376, 0.9793]], "relaxed_in": "r²SCAN", "starting_structure": "a measured one from the Crystallography Open Database"}, "ground_state": {"method": "r²SCAN", "program": "dft", "energy_above_hull_meV_per_atom": 257, "magnetic_order": "none"}, "notes_on_the_results": {"notes": ["The crystal is so anisotropic that its polycrystal's bulk modulus, and what follows from that, is only a rough guide."]}, "run_times": {"this_property": ["r²SCAN relaxation in a fixed cell for the elastic constants, 7 runs (64 atoms, 45 k-points): from 1.8 min (6 steps) to 3.4 min (10 steps) on 16 vCPUs (Intel Xeon), summing to 18 min."]}}